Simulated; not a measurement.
{"formula": "W2Se3S", "space_group": "P-6m2", "property": "second-order optical susceptibility", "method": {"name": "r²SCAN perturbation theory to third order, for the electrons at low frequency with the ions held, on the structure from r²SCAN+rVV10", "program": "The DFT code, with our own scripts for the figures over directions", "known_error": "In our tests on CdTe, ZnGeP₂, GaAs and ZnO, whose gaps in r²SCAN are under 1.5 eV, the largest entries were 1.2, 1.2, 1.35 and 3.2 times those measured with infrared light (ZnO's by Zu et al., arXiv:2304.14532), and a smaller entry was far rougher."}, "notes": ["The response has local fields but no excitons, and keeps r²SCAN's own gap, which is about 1.0 eV on its k-mesh, though a mesh can miss the band edges.", "d is half of χ⁽²⁾, in Voigt's notation with x along a and z along c. Symmetry, and Kleinman's at low frequency, gives the entries that aren't listed, and all change sign in the inverted crystal.", "A powder's d is Kurtz and Perry's root mean square over orientations, which ignores phase matching. The largest d is a size, without its sign.", "Miller's ratio is the powder's d over the cube of the mean linear susceptibility.", "A direction in square brackets is a lattice vector's.", "The values leave out spin–orbit coupling."], "caution": "The crystal's structure or ground state is in some doubt; see the notes after the results.", "values": {"powder_d_pm_per_V": 5.81, "largest_d_with_pump_and_harmonic_polarised_alike_pm_per_V": 8.41, "light_polarised_for_that_d": "along [1 −1 0]", "d_pm_per_V": {"d22": -8.41}, "refractive_indices_for_light_polarised": {"across c": 3.774, "along c": 2.475}, "miller_ratio_pm_per_V": 0.005}, "structure": {"cell": {"a": 3.265, "c": 25.983}, "sites": [["W", "1a", 0, 0, 0], ["W", "1b", 0, 0, 0.5], ["W", "2h", "1/3", "2/3", 0.2543], ["Se", "2g", 0, 0, 0.1897], ["Se", "2g", 0, 0, 0.3188], ["Se", "2h", "1/3", "2/3", 0.0646], ["S", "2h", "1/3", "2/3", 0.441]], "relaxed_in": "r²SCAN+rVV10", "starting_structure": "a calculated one from the Alexandria database"}, "ground_state": {"method": "r²SCAN+rVV10", "program": "dft", "energy_above_hull_meV_per_atom": 10, "magnetic_order": "none"}, "notes_on_the_results": {"notes": ["The remaining notes are on the crystal's structure and ground state.", "At its size, the gap in r²SCAN+rVV10 is typically 20 to 40% too narrow, by our tests, and can be under half the real one."]}, "run_times": {"this_property": ["r²SCAN DFPT Raman tensors and χ⁽²⁾ with their ground state (12 atoms, 49 k-points, 512-point k-mesh for the density and further k-points of its own for the field's response): 8.5 min on 16 vCPUs (AMD EPYC)."]}}